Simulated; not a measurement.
{"formula": "V2WB6", "space_group": "P6/mmm", "property": "optical response and colour of a metal", "method": {"name": "r²SCAN", "program": "dft", "known_error": "In our tests on 21 metals, its reflectance near 633 nm missed the measured one by 4 percentage points in the median, but by 19 to 28 in copper, TiN and AuAl₂, and in an earlier test by 38 in VN."}, "notes": ["The spectrum is that of independent particles, without local fields or spin–orbit coupling. The free electrons' damping isn't calculated, but taken as 0.1 eV. The transitions between bands are smeared by 0.1 eV, and their lifetimes, which would smooth peaks and dips, are left out.", "A reflectance is a flat surface's at normal incidence, and the colour is that of its mirror reflection in daylight. They and ε are means over polarisations. The film is free-standing and has that mean ε, and the sunlight is AM1.5G. The sphere is far smaller than the wavelength, and a value for a range is a mean over photon energy. The dip is the lowest clear local minimum from 390 to 750 nm, and its place is only rough.", "The lowest plasmon is taken as the first energy at which ε₁ rises through zero with an ε₂ under 2, or under 5 if that zero is sharp."], "values": {"unscreened_plasma_energy_of_free_electrons_eV": 6.43, "least_unscreened_plasma_energy_over_polarisations_eV": 5.99, "polarisation_of_plasmon_and_onset": "along c", "lowest_plasmon_eV": null, "interband_onset_eV": null, "reflectance_percent": {"450 nm": 50, "550 nm": 60, "633 nm": 70, "650 nm": 73}, "permittivity_at_633_nm": {"ε1": -14, "ε2": 17}, "dip_in_reflectance": {"wavelength_nm": 460, "reflectance_percent": 50}, "interband_ε2": {"0.5 eV": 41, "0.75 eV": 57, "1 eV": 61, "1.25 eV": 40, "1.5 eV": 34, "2 eV": 16, "3 eV": 14, "5 eV": 8.2}, "plasmonic_quality_−ε1/ε2_at_633_nm": 0.81, "colour_CIELAB": {"L*": 82, "a*": 4, "b*": 8, "C*": 9}, "sunlight_absorbed_by_an_opaque_piece_percent": 30, "daylight_through_a_10_nm_film_percent": 26, "width_of_hyperbolic_range_eV": 0.0, "absorption_of_a_small_sphere_in_water_um2_per_um3": {"400 to 700 nm": 17, "700 to 1350 nm": 2.9}, "mean_interband_ε2_from_800_to_2500_nm": 48}, "structure": {"cell": {"a": 5.226, "c": 3.085}, "sites": [["V", "2c", "1/3", "2/3", 0], ["W", "1a", 0, 0, 0], ["B", "6k", 0.337, 0, 0.5]], "relaxed_in": "r²SCAN", "starting_structure": "a calculated one from the Alexandria database"}, "ground_state": {"method": "r²SCAN", "program": "dft", "energy_above_hull_meV_per_atom": 91, "magnetic_order": "none"}, "notes_on_the_results": {"notes": ["The free electrons' plasma energy is 6.43 eV (6.0 across c and 7.2 along c). The plasmon is given for light polarised along c, where the crystal conducts best. That polarisation's ε₁ first rises through zero at 4.02 eV, but with an ε₂ of 8.4 that is too damped to count as a plasmon. That polarisation has no plasmon up to 24 eV.", "Up to 8 eV, the mean ε₂ of the transitions between bands has local peaks of 73 at 0.9 eV and 9.6 at 6.3 eV. For light polarised along c, the ε₂ of the transitions between bands is already over 1 at 0.3 eV, the lowest energy that is looked at, so no onset is given.", "At 633 nm, depending on the polarisation, it reflects 69% across c and 74% along c, a contrast of 5 points.", "Between 0.5 and 5 eV, a small sphere of it in water absorbs with its most prominent peak at 2.64 eV, where its cross-section for each volume is 21 μm² per μm³ and ε is −0.01 + 10i for the polarisation that absorbs most. By 5 eV that cross-section has risen further, to 43. The sphere's plasmon needs ε₁ near −3.5 and a small ε₂.", "From 6.88 eV to 7.69 eV, ε₁ is negative for one polarisation and positive for another, and that is the widest of several such stretches. But to count as hyperbolic it has to be larger in size than ε₂ in both, and no such range is 0.05 eV wide. Within that stretch it comes nearest at 7.36 eV, where ε is 2.5 + 9.4i across c and −1.7 + 7.1i along c."]}, "run_times": {"this_property": ["r²SCAN single point with independent-particle optics (9 atoms, 1,134 k-points, 74 bands, k·p interpolation between the k-points): 42 s on 4 vCPUs (Intel Xeon)."]}}